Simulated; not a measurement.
{"formula": "C15H9BrN2O", "space_group": "P-1", "property": "point defect", "of": {"defect": "H vacancy", "site": ["H", "2i", 0.4853, 0.1005, 0.7042]}, "method": {"name": "r²SCAN+rVV10 supercell at one k-point, searched from several starting structures in PBEsol, corrected for its size, and set against HSE06's band edges", "program": "VASP 6.6.1, with our DFT code for the band edges and the permittivity, and pydefect 0.10.1 for the correction"}, "notes": ["The remaining notes are on the crystal's structure and ground state.", "In a crystal of molecules, the gap in r²SCAN+rVV10 was typically 35 to 45% narrower than by G₀W₀ in our tests."], "caution": "Some of these results are doubtful; see the notes after them.", "structure": {"cell": {"a": 6.022, "b": 8.205, "c": 12.515, "alpha": 87.7, "beta": 79.16, "gamma": 86.48}, "sites": [["C", "2i", 0.0169, 0.0672, 0.3002], ["C", "2i", 0.0287, 0.9323, 0.1297], ["C", "2i", 0.0541, 0.2263, 0.4621], ["C", "2i", 0.0853, 0.4712, 0.1853], ["C", "2i", 0.1037, 0.3917, 0.6216], ["C", "2i", 0.1323, 0.0192, 0.1973], ["C", "2i", 0.1376, 0.1575, 0.3659], ["C", "2i", 0.1432, 0.5496, 0.7722], ["C", "2i", 0.1945, 0.1065, 0.8343], ["C", "2i", 0.2055, 0.5603, 0.2446], ["C", "2i", 0.207, 0.3083, 0.5178], ["C", "2i", 0.208, 0.9763, 0.6652], ["C", "2i", 0.241, 0.4805, 0.6734], ["C", "2i", 0.2723, 0.6389, 0.8321], ["C", "2i", 0.3133, 0.0641, 0.7316], ["H", "2i", 0.1226, 0.7748, 0.4993], ["H", "2i", 0.1198, 0.8959, 0.0504], ["H", "2i", 0.1666, 0.4188, 0.1088], ["H", "2i", 0.3053, 0.0532, 0.1694], ["H", "2i", 0.3015, 0.9409, 0.586], ["H", "2i", 0.3162, 0.1714, 0.3328], ["H", "2i", 0.3823, 0.58, 0.2134], ["H", "2i", 0.4161, 0.4942, 0.6357], ["H", "2i", 0.4853, 0.1005, 0.7042], ["O", "2i", 0.4126, 0.3089, 0.4854], ["N", "2i", 0.1155, 0.6279, 0.339], ["N", "2i", 0.3756, 0.7079, 0.8831], ["Br", "2i", 0.3451, 0.2111, 0.9303]], "relaxed_in": "r²SCAN+rVV10", "starting_structure": "a measured one from the Crystallography Open Database"}, "values": {"stable_charges": null, "transition_levels": null, "formation_energy_with_fermi_level_at_valence_band_top_eV": null, "formation_energy_with_fermi_level_in_mid_gap_eV": null}, "ground_state": {"method": "r²SCAN+rVV10", "program": "our DFT code", "energy_above_hull_meV_per_atom": 331, "magnetic_order": "none"}, "notes_on_the_results": {"notes": ["Charges from +3 to −1 were calculated, in a supercell of 112 atoms whose images lie 9.9 Å apart. There, at one mean-value k-point, away from Γ, VASP relaxed ten defect structures with PBEsol, and then, with r²SCAN+rVV10, the best at each charge that the defect held. A relaxation stops, often at its first step in the second functional, once it is predicted to gain under 4 meV more in the first or 8 meV in the second, and that gain is counted. One that runs out of steps may have up to 50 meV left. The size correction (after Kumagai and Oba) uses a static permittivity of 2.7 to 5.3 by axis. Of two sites it is on the one that is lowest at a charge of +1, by 0.11 eV in PBEsol. Its other charges were started only there, and on another site its levels may differ. Of the nine sites that H has, only three were calculated.", "The band edges are HSE06's, by our DFT code, 2.9 eV apart. Aligned by the mean electrostatic potential, HSE06's valence-band top lies 0.31 eV below r²SCAN+rVV10's, and its conduction-band bottom 0.38 eV above r²SCAN+rVV10's, whose gap is 2.25 eV with the supercell's settings. Unless it is said below, a deep level stays put while those edges move, so its depth changes by that edge's shift.", "The defect's levels aren't settled, since at a charge of +3 the whole cell rearranged. Started from the same rearrangement, the perfect supercell gains nothing that matters in PBEsol, so the rearrangement is the defect's own, and reaches too far for this cell.", "The study goes on without counting those runs of the defect, so none of the numbers below is settled. That leaves no calculated state at a charge of +3, though one there may be stable. It may lie far lower, so any formation energy below may be far too high, and any charge beyond those that were calculated is a guess. As the Fermi level rises through the gap, the defect's charge goes from 0 to −1. (0/−1) lies 2.90 eV above the valence-band top and 0.04 eV below the conduction-band bottom.", "At a charge of 0, with one unpaired electron and 68% of the atoms' spin on one C, its nearest C (at first 1.08 Å away) moves about 0.1 Å outwards. At a charge of −1, its nearest C (at first 1.08 Å away) moves about 0.05 Å inwards.", "Formation energy, not settled: 2.34 eV with the Fermi level in mid-gap (2.34 eV at the valence-band top and 2.30 eV at the conduction-band bottom), with a chemical potential, counted from the element at 0 K, of −0.32 eV for H, in equilibrium with elemental C, solid NH₃·H₂O, solid CH₄ from the Materials Project and solid H₂O from the Materials Project. By these energies the crystal can't form from Br₂, H₂, N₂ and O₂ at 1000 K and 1 bar (−1.08 eV for Br, −0.71 eV for H, −1.03 eV for N and −1.10 eV for O), so, of the growths that its competing phases allow, the one that needs the least of those gases is taken, whether or not it is the best. These energies put the crystal 331 meV per atom above its competing phases of other formulas, so it is taken as level with them, which narrows the chemical potentials' range or fixes them.", "At a charge of +3 at least one starting structure didn't settle, or rearranged the whole cell, and is left out. It didn't settle on every site, so a lower one may have been missed. (0/−1) lies inside r²SCAN+rVV10's own conduction band, and is in the gap only if it really stays put while that edge moves to HSE06's."], "on_the_method": {"known_error": "This sort of defect wasn't checked systematically, but donors' levels deeper than 0.1 eV were 0.4 eV from measured ones on average, and anion vacancies' 0.6 eV; formation energies were 0.5 eV off for Schottky and Frenkel pairs, nearly all in halides, and a like calculation of neutral oxygen vacancies was 0.8 eV off."}}, "run_times": {"this_property": ["Our DFT code, r²SCAN single point, 2 runs (56 atoms): 9 s (16 k-points) and 18 s (72 k-points) on 16 vCPUs (AMD EPYC).", "Our DFT code, r²SCAN single point with band energies, 4 runs (56 atoms): from 11 s (16 k-points, bands at 30 k-points) to 19 s (16 k-points, bands at 83 k-points) on 16 vCPUs, summing to 61 s.", "Our DFT code, HSE06 single point with band energies (56 atoms, 16 k-points, bands at 4 k-points): 4.5 min on 32 vCPUs (Intel Xeon).", "Our DFT code, r²SCAN DFPT Γ-point phonons, permittivity and Born charges with their ground state (56 atoms, 30 k-points, further k-points of its own for the field's response): 5.0 min on 16 vCPUs (Intel Xeon).", "pydefect, finite-size charge corrections, 8 runs: 2 to 3 s each on 4 vCPUs (AMD EPYC), summing to 17 s.", "Its runs, timed or not, include those on the perfect crystal, and any on an element, but not those behind its hull of competing phases."]}}